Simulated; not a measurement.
{"series": "Core levels after adsorption of the secondary amines on α-cristobalite SiO₂(101) with 4.9 single silanols per nm²", "what_changes": "the alkyl groups", "about": "These values are gathered from the members' own records, and the series may have further members that aren't given here. A pair of members is compared in the methods that have both. The methods disagree on it if two put it in opposite orders, each by more than any stated margin, and it's otherwise too close to tell if one is within that margin. Signs are counted likewise. A percentage is null where the mean size is within the margin. Agreement between methods doesn't show that they're right.", "quantities": [{"quantity": "N 1s binding energy from the clean face's vacuum level, in eV", "methods_and_checks": ["Plane-wave PAW DFT in VASP 6.6.1, as the difference of total energies with and without a core hole, corrected on a surface for the hole's periodic images. Each functional takes the same structure, which r²SCAN+rVV10 in our DFT code relaxed, mostly from a learned potential's proposal. Each element's binding energies are tied to one measured line, so the functionals' agreement on their size shows little, and it's their changes between members that test them. The runs have a frozen core, and on our test molecules r²SCAN's 2p shifts of Al, Si, P and S were on average 6 to 7% larger than all-electron PySCF's, by up to 0.6 eV, and some metals' were off by as large a share or more. A small shift whose initial- and final-state parts nearly cancel can be off by a larger one. A member with unlike atoms of an element gives the sort that its note names. Unless the quantity names an element, that atom can be of another element from one member to the next, as the one that binds comes first. Outside metals each face has its own zero, its vacuum level, so a change of binding energy between faces includes that of their potentials, and spectra wouldn't show it as it stands. Members can differ in their site and coverage, and their own records have the known errors."], "members": [{"member": "HNMe2", "note": "1s of N in HNMe2 (which has no bond to the surface), bonded to H and 2 C; its sort is unchecked against measurements", "r²SCAN": 405.21, "HSE06": 405.25, "PBEsol": 405.29}, {"member": "HNEtMe", "note": "1s of N in HNEtMe (which has no bond to the surface), bonded to H and 2 C; its sort is unchecked against measurements", "r²SCAN": 405.43, "HSE06": 405.48, "PBEsol": 405.5}, {"member": "HNEt2", "note": "1s of N in HNEt2 (which has no bond to the surface), bonded to H and 2 C; its sort is unchecked against measurements", "r²SCAN": 405.21, "HSE06": 405.24, "PBEsol": 405.29}], "agreement": {"margin": 0.1, "all methods": {"on_each_member's_sign": {"agree": 3, "disagree": 0}, "on_each_pair's_order": {"agree": 2, "disagree": 0, "too_close_to_tell": 1}}, "HSE06 against r²SCAN": {"on_each_member's_sign": {"agree": 3, "disagree": 0}, "on_each_pair's_order": {"agree": 2, "disagree": 0, "too_close_to_tell": 1}, "mean_difference": 0.04, "mean_absolute_difference_as_percent_of_the_mean_size": 0.0, "mean_absolute_difference_in_changes_between_members_as_percent_of_their_mean_size": 9.1}, "PBEsol against r²SCAN": {"on_each_member's_sign": {"agree": 3, "disagree": 0}, "on_each_pair's_order": {"agree": 2, "disagree": 0, "too_close_to_tell": 1}, "mean_difference": 0.0767, "mean_absolute_difference_as_percent_of_the_mean_size": 0.0, "mean_absolute_difference_in_changes_between_members_as_percent_of_their_mean_size": 4.5}}}, {"quantity": "shift of the named atom's line from the free molecule's, in eV", "methods_and_checks": ["Plane-wave PAW DFT in VASP 6.6.1, as the difference of total energies with and without a core hole, corrected on a surface for the hole's periodic images. Each functional takes the same structure, which r²SCAN+rVV10 in our DFT code relaxed, mostly from a learned potential's proposal. Each element's binding energies are tied to one measured line, so the functionals' agreement on their size shows little, and it's their changes between members that test them. The runs have a frozen core, and on our test molecules r²SCAN's 2p shifts of Al, Si, P and S were on average 6 to 7% larger than all-electron PySCF's, by up to 0.6 eV, and some metals' were off by as large a share or more. A small shift whose initial- and final-state parts nearly cancel can be off by a larger one. A member with unlike atoms of an element gives the sort that its note names. Unless the quantity names an element, that atom can be of another element from one member to the next, as the one that binds comes first. Outside metals each face has its own zero, its vacuum level, so a change of binding energy between faces includes that of their potentials, and spectra wouldn't show it as it stands. Members can differ in their site and coverage, and their own records have the known errors."], "members": [{"member": "HNMe2", "note": "1s of N in HNMe2 (which has no bond to the surface), bonded to H and 2 C; counted from free HNMe2's N bonded to H and 2 C; its sort is unchecked against measurements", "r²SCAN": 0.35, "HSE06": 0.37, "PBEsol": 0.33}, {"member": "HNEtMe", "note": "1s of N in HNEtMe (which has no bond to the surface), bonded to H and 2 C; counted from free HNEtMe's N bonded to H and 2 C; its sort is unchecked against measurements", "r²SCAN": 0.79, "HSE06": 0.83, "PBEsol": 0.76}, {"member": "HNEt2", "note": "1s of N in HNEt2 (which has no bond to the surface), bonded to H and 2 C; counted from free HNEt2's N bonded to H and 2 C; its sort is unchecked against measurements", "r²SCAN": 0.77, "HSE06": 0.77, "PBEsol": 0.75}], "agreement": {"margin": 0.1, "all methods": {"on_each_member's_sign": {"agree": 3, "disagree": 0}, "on_each_pair's_order": {"agree": 2, "disagree": 0, "too_close_to_tell": 1}}, "HSE06 against r²SCAN": {"on_each_member's_sign": {"agree": 3, "disagree": 0}, "on_each_pair's_order": {"agree": 2, "disagree": 0, "too_close_to_tell": 1}, "mean_difference": 0.02, "mean_absolute_difference_as_percent_of_the_mean_size": 3.1, "mean_absolute_difference_in_changes_between_members_as_percent_of_their_mean_size": 9.1}, "PBEsol against r²SCAN": {"on_each_member's_sign": {"agree": 3, "disagree": 0}, "on_each_pair's_order": {"agree": 2, "disagree": 0, "too_close_to_tell": 1}, "mean_difference": -0.0233, "mean_absolute_difference_as_percent_of_the_mean_size": 3.7, "mean_absolute_difference_in_changes_between_members_as_percent_of_their_mean_size": 2.3}}}, {"quantity": "C 1s binding energy from the clean face's vacuum level, in eV", "methods_and_checks": ["Plane-wave PAW DFT in VASP 6.6.1, as the difference of total energies with and without a core hole, corrected on a surface for the hole's periodic images. Each functional takes the same structure, which r²SCAN+rVV10 in our DFT code relaxed, mostly from a learned potential's proposal. Each element's binding energies are tied to one measured line, so the functionals' agreement on their size shows little, and it's their changes between members that test them. The runs have a frozen core, and on our test molecules r²SCAN's 2p shifts of Al, Si, P and S were on average 6 to 7% larger than all-electron PySCF's, by up to 0.6 eV, and some metals' were off by as large a share or more. A small shift whose initial- and final-state parts nearly cancel can be off by a larger one. A member with unlike atoms of an element gives the sort that its note names. Unless the quantity names an element, that atom can be of another element from one member to the next, as the one that binds comes first. Outside metals each face has its own zero, its vacuum level, so a change of binding energy between faces includes that of their potentials, and spectra wouldn't show it as it stands. Members can differ in their site and coverage, and their own records have the known errors."], "members": [{"member": "HNMe2", "note": "1s of C in HNMe2 (which has no bond to the surface), bonded to 3 H and N; its sort is unchecked against measurements", "r²SCAN": 291.32, "HSE06": 291.34, "PBEsol": 291.28}, {"member": "HNEtMe", "note": "1s of C in HNEtMe (which has no bond to the surface), bonded to 2 H, N and C; its sort is unchecked against measurements", "r²SCAN": 291.63, "HSE06": 291.66, "PBEsol": 291.62}, {"member": "HNEt2", "note": "1s of C in HNEt2 (which has no bond to the surface), bonded to 2 H, N and C; its sort is unchecked against measurements", "r²SCAN": 291.43, "HSE06": 291.46, "PBEsol": 291.42}], "agreement": {"margin": 0.1, "all methods": {"on_each_member's_sign": {"agree": 3, "disagree": 0}, "on_each_pair's_order": {"agree": 3, "disagree": 0}}, "HSE06 against r²SCAN": {"on_each_member's_sign": {"agree": 3, "disagree": 0}, "on_each_pair's_order": {"agree": 3, "disagree": 0}, "mean_difference": 0.0267, "mean_absolute_difference_as_percent_of_the_mean_size": 0.0, "mean_absolute_difference_in_changes_between_members_as_percent_of_their_mean_size": 3.2}, "PBEsol against r²SCAN": {"on_each_member's_sign": {"agree": 3, "disagree": 0}, "on_each_pair's_order": {"agree": 3, "disagree": 0}, "mean_difference": -0.02, "mean_absolute_difference_as_percent_of_the_mean_size": 0.0, "mean_absolute_difference_in_changes_between_members_as_percent_of_their_mean_size": 9.7}}}]}